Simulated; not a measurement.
{"formula": "Na5TaO5", "space_group": "C2/c", "property": "electric field gradients and quadrupole couplings", "method": {"name": "r²SCAN", "program": "our DFT code", "known_error": "In our tests on 74 crystals, 83 quadrupole couplings of various elements lay typically 10% from the measured ones, and within 25% four times in five, though small ones can be far off."}, "notes": ["The gradients are for atoms at rest. Vzz is the tensor's principal value of largest size. A coupling is the size of eQVzz/h, for the isotope's tabulated quadrupole moment Q (Stone, IAEA, INDC(NDS)-0833, 2021). A site's number counts its element's sites in the structure's order.", "Spin–orbit coupling is left out, which can move the gradients at and beside Ta. In our tests it moved some heavy elements' by next to nothing, and Bi's in Bi₂Se₃ by over half.", "The remaining notes are on the crystal's structure and ground state.", "In a wide-gap oxide of Ti, V, Nb, Ta, Mo or W, the gap in r²SCAN is typically 0 to 15% below the measured edge of absorption, by our tests."], "caution": "Some of these results are doubtful; see the notes after them.", "values": {"sites": {"Na1": {"Vzz_1e21_V_per_m2": -2.06, "asymmetry": 0.72, "Vzz_axis": "along a", "isotope": "23Na", "quadrupole_coupling_size_MHz": 5.18, "highest_NQR_line_MHz": 2.8}, "Na2": {"Vzz_1e21_V_per_m2": -1.62, "asymmetry": 0.39, "Vzz_axis": "towards a neighbouring O", "isotope": "23Na", "quadrupole_coupling_size_MHz": 4.08, "highest_NQR_line_MHz": 2.09}, "Na3": {"Vzz_1e21_V_per_m2": 1.4, "asymmetry": 0.74, "Vzz_axis": "at 72° to its shortest bond (to O)", "isotope": "23Na", "quadrupole_coupling_size_MHz": 3.53, "highest_NQR_line_MHz": 1.92}, "Ta": {"Vzz_1e21_V_per_m2": 24.4, "asymmetry": 0.55, "isotope": "181Ta", "quadrupole_coupling_size_MHz": 1872, "highest_NQR_line_MHz": 388}, "O1": {"Vzz_1e21_V_per_m2": -1.76, "asymmetry": 0.14, "isotope": "17O", "quadrupole_coupling_size_MHz": 1.09, "highest_NQR_line_MHz": 0.325}, "O2": {"Vzz_1e21_V_per_m2": -3.56, "asymmetry": 0.74, "isotope": "17O", "quadrupole_coupling_size_MHz": 2.2, "highest_NQR_line_MHz": 0.608}, "O3": {"Vzz_1e21_V_per_m2": 1.23, "asymmetry": 0.96, "isotope": "17O", "quadrupole_coupling_size_MHz": 0.759, "highest_NQR_line_MHz": 0.202}}}, "structure": {"cell": {"a": 6.264, "b": 10.199, "c": 9.984, "beta": 106.72}, "sites": [["Na", "4e", 0, 0.1699, 0.25], ["Na", "8f", 0.166, 0.3413, 0.0786], ["Na", "8f", 0.1705, 0.1147, 0.5492], ["Ta", "4e", 0, 0.5922, 0.25], ["O", "4e", 0, 0.4067, 0.25], ["O", "8f", 0.1318, 0.3286, 0.6182], ["O", "8f", 0.2033, 0.1068, 0.1047]], "relaxed_in": "r²SCAN", "starting_structure": "a calculated one from the Materials Project"}, "ground_state": {"method": "r²SCAN", "program": "our DFT code", "energy_above_hull_meV_per_atom": 0, "magnetic_order": "none"}, "notes_on_the_results": {"notes": ["Where the asymmetry is near 1, Vzz's sign and axis say little.", "The remaining notes are on the crystal's structure and ground state.", "An estimate puts this formula's other structure higher. It rests on a stored DFT result in ABINIT's r²SCAN, shifted by a fit to the scale of our DFT code's r²SCAN. Only the shift depends on a structure that a learned potential relaxed."]}, "run_times": {"this_property": ["Our DFT code, r²SCAN single point with electric field gradients (22 atoms, 135 k-points): 7 s on 16 vCPUs (AMD EPYC)."]}}